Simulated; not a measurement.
{"material": "Im-3m Fe(110) on I4/m Hf₅Te₄(110)", "family": "joints between two conductors", "design": {"substrate": "Hf5Te4", "film": "Fe", "fit": 1}, "method": "One abrupt interface between two stoichiometric slabs in vacuum, at 0 K, with the film strained to the substrate. Indices are on the axes of each space group's standard setting. Each crystal was relaxed beforehand in r²SCAN+rVV10 in VASP. The learned potential PET-MAD ranked its faces and endings, and with D3 chose the arrangement, and but for magnetic metals and some other magnets set the film's thinning and inner displacements and each slab's far face, which DFT holds as they are. r²SCAN+rVV10 in our DFT code (PAW, 480 eV, dipole correction) relaxed up to 6 Å on each side of the interface, and the same atoms of each slab alone, for up to three pairs of endings. The values are those of the pair with the highest work of separation less the cost of its two cuts, which is the potential's less what the bare slabs gain in DFT.", "check_against_measurements": {"summary": "The works were compared with published values for 30 pairs. The 6 pairs of solid elements, whose values rest on estimated surface energies, were 0.27 J/m² off (root mean square), but the 24 of a metal on a carbide, nitride or boride, mostly measured as liquid drops and then raised by 28% (the median by which the solid metals' calculated surface energies exceed their liquids' measured surface tensions), were 1.3 J/m² too high on average, and their differences hardly beat predicting none (1.15 against 1.26 J/m²). The work functions of 41 faces, nearly all of elements, were 0.31 eV off, and 0.11 eV too low on average. Works between other compounds, and the distance, are unchecked. About a fifth of the library was added after this comparison: most of its magnets, ordered alloys and semimetals, every crystal of over 24 atoms, and those with Pr, Nd or a noble gas.", "properties": {"work of separation": {"bar": "missed, with an error in a change of 1.18 J/m², against a bar of 0.45 and 1.44 for predicting no change", "least_change_taken_as_resolved": "1.45 J/m²"}, "contact potential": {"bar": "missed, with an error in a change of 0.41 eV, against a bar of 0.30 and 0.82 for predicting no change", "least_change_taken_as_resolved": "0.45 eV"}}}, "warnings": ["Nothing tests how far the two crystals would react in time, or whether this interface could be grown. Other faces, endings or oxygen contents can give very different values."], "substrate": {"formula": "Hf5Te4", "space_group": "I4/m", "lattice_lengths_A": [10.664, 10.664, 3.773], "face": "(110)", "cells_in_the_ending": 1, "outer_planes_before_relaxing": "HfTe, Te at 0.8 Å, Hf at 2.1 Å, Hf at 2.5 Å", "on_the_relaxed_bare_face": "each element's outermost atom lies at a depth of 0.0 Å for Te and 0.4 Å for Hf", "bare_work_function_eV": 3.5}, "film": {"formula": "Fe", "space_group": "Im-3m", "lattice_lengths_A": [2.855, 2.855, 2.855], "face": "(110)", "cells_in_the_ending": 1, "outer_planes_before_relaxing": "Fe, Fe at 2.0 Å", "note": "The lattice lengths are the unstrained crystal's, and the bare levels the strained film's.", "bare_work_function_eV": 5.07}, "fit": "10 cells of Fe(110) on 2 of Hf₅Te₄(110), with [1-15] along [001], in 56.9 Å² and 96 atoms; the film is strained by +2.7% and −3.8% in the plane and +0.6% along its normal", "values": {"work_of_separation_J_per_m2": 2.26, "shortest_distance_across_A": 2.52, "contact_potential_eV": 1.57}, "standard_errors": {}, "definitions": {"work_of_separation_J_per_m2": "The energy to part the interface into two relaxed slabs, with the film still strained.", "shortest_distance_across_A": "The shortest distance between an atom of the substrate and one of the film.", "contact_potential_eV": "The film's work function less the substrate's, on the bare faces that join."}, "search": ["the learned potential PET-MAD, with D3's dispersion, relaxed 32 placings, and has a work of separation of 2.74 J/m² for this one", "Hf₅Te₄ ends, before relaxing and in one cell of its face, in HfTe, Te at 0.8 Å, Hf at 2.1 Å, Hf at 2.5 Å", "the potential has no spin, and was given Cr in place of Fe", "in the search, ferromagnetic Fe kept its bulk's structure throughout"], "other_endings": [], "bonding": "shortest distance across 2.52 Å (Fe–Hf, the film's atom first); contacts within 1.17 times their covalent radii and 0.7 Å of both atoms' shortest: Fe–Hf 12.3 per nm² at 2.52–3.21 Å, Fe–Te 14.1 per nm² at 2.64–2.96 Å", "structure": {"cell_A": [[-7.547, 0.0, 0.0], [1.887, -7.541, 0.0], [0.0, 0.0, 38.4]], "symbols": "Te Hf Te Hf Hf Hf Te Hf Te Te Hf Te Hf Hf Hf Te Hf Te Te Hf Te Hf Hf Hf Te Hf Te Te Hf Te Hf Hf Hf Te Hf Te Fe Fe Fe Fe Fe Fe Fe Fe Fe Fe Fe Fe Fe Fe Fe Fe Fe Fe Fe Fe Fe Fe Fe Fe Fe Fe Fe Fe Fe Fe Fe Fe Fe Fe Fe Fe Fe Fe Fe Fe Fe Fe Fe Fe Fe Fe Fe Fe Fe Fe Fe Fe Fe Fe Fe Fe Fe Fe Fe Fe", "substrate_atoms": 36, "positions_from_the_learned_potential_A": [[-0.0, -1.7, 6.7], [-0.0, -7.11, 7.12], [-5.66, -4.98, 7.42], [-5.66, -2.45, 8.81], [-3.78, -0.01, 9.31], [0.0, -5.11, 9.67], [0.0, -2.54, 11.03], [-5.66, -0.44, 11.69], [-5.66, -5.78, 11.8], [-5.66, -1.76, 14.27], [-5.66, -7.1, 14.38], [0.01, -4.98, 14.93], [0.03, -2.43, 16.43], [0.0, -7.51, 16.77], [-5.69, -5.02, 17.15], [-5.65, -2.49, 18.73], [-0.04, -0.3, 19.19], [-0.04, -5.57, 19.32], [-3.77, -1.7, 6.7], [-3.78, -7.11, 7.12], [-1.89, -4.98, 7.42], [-1.89, -2.45, 8.81], [-0.0, -0.01, 9.31], [-3.77, -5.11, 9.67], [-3.77, -2.54, 11.03], [-1.89, -0.44, 11.69], [-1.89, -5.78, 11.8], [-1.89, -1.76, 14.27], [-1.89, -7.1, 14.38], [-3.79, -4.98, 14.97], [-3.79, -2.43, 16.41], [-3.76, -7.52, 16.78], [-1.86, -5.04, 17.11], [-1.89, -2.57, 18.65], [-3.65, -0.37, 19.18], [-3.77, -5.65, 19.18], [-2.88, -6.49, 31.7], [-1.47, -6.11, 29.66], [-2.88, -6.49, 27.63], [-1.47, -6.11, 25.6], [-2.88, -6.49, 23.57], [-1.47, -6.11, 21.54], [-3.83, -2.72, 31.7], [-2.41, -2.34, 29.66], [-3.83, -2.72, 27.63], [-2.41, -2.34, 25.6], [-3.83, -2.72, 23.57], [-2.41, -2.34, 21.54], [-5.71, -1.21, 31.7], [-4.3, -0.83, 29.66], [-5.71, -1.21, 27.63], [-4.3, -0.83, 25.6], [-5.71, -1.21, 23.57], [-4.3, -0.83, 21.54], [-5.71, -7.24, 31.7], [-4.3, -6.87, 29.66], [-5.71, -7.24, 27.63], [-4.3, -6.87, 25.6], [-5.71, -7.24, 23.57], [-4.3, -6.87, 21.54], [-4.77, -4.98, 31.7], [-3.35, -4.6, 29.66], [-4.77, -4.98, 27.63], [-3.35, -4.6, 25.6], [-4.77, -4.98, 23.57], [-3.35, -4.6, 21.54], [-6.66, -3.47, 31.7], [-5.24, -3.1, 29.66], [-6.66, -3.47, 27.63], [-5.24, -3.1, 25.6], [-6.66, -3.47, 23.57], [-5.24, -3.1, 21.54], [-1.0, -1.96, 31.7], [-7.13, -1.59, 29.66], [-1.0, -1.96, 27.63], [-7.13, -1.59, 25.6], [-1.0, -1.96, 23.57], [-7.13, -1.59, 21.54], [-2.88, -0.46, 31.7], [-1.47, -0.08, 29.66], [-2.88, -0.46, 27.63], [-1.47, -0.08, 25.6], [-2.88, -0.46, 23.57], [-1.47, -0.08, 21.54], [-0.05, -5.74, 31.7], [-6.18, -5.36, 29.66], [-0.05, -5.74, 27.63], [-6.18, -5.36, 25.6], [-0.05, -5.74, 23.57], [-6.18, -5.36, 21.54], [-1.94, -4.23, 31.7], [-0.52, -3.85, 29.66], [-1.94, -4.23, 27.63], [-0.52, -3.85, 25.6], [-1.94, -4.23, 23.57], [-0.52, -3.85, 21.54]], "relaxed_positions_A": [[-0.0, -1.7, 6.7], [-0.0, -7.11, 7.12], [-5.66, -4.98, 7.42], [-5.66, -2.45, 8.81], [-3.78, -0.01, 9.31], [0.0, -5.11, 9.67], [0.0, -2.54, 11.03], [-5.66, -0.44, 11.69], [-5.66, -5.78, 11.8], [-5.66, -1.76, 14.27], [-5.66, -7.1, 14.38], [-0.0, -5.0, 14.98], [-0.01, -2.44, 16.38], [-0.02, -7.55, 16.82], [-5.69, -5.11, 17.18], [-5.65, -2.54, 18.57], [-0.03, -0.44, 19.36], [-0.03, -5.72, 19.36], [-3.77, -1.7, 6.7], [-3.78, -7.11, 7.12], [-1.89, -4.98, 7.42], [-1.89, -2.45, 8.81], [-0.0, -0.01, 9.31], [-3.77, -5.11, 9.67], [-3.77, -2.54, 11.03], [-1.89, -0.44, 11.69], [-1.89, -5.78, 11.8], [-1.89, -1.76, 14.27], [-1.89, -7.1, 14.38], [-3.78, -5.0, 15.02], [-3.77, -2.44, 16.38], [-3.77, -7.55, 16.81], [-1.87, -5.11, 17.16], [-1.89, -2.56, 18.59], [-3.72, -0.5, 19.42], [-3.78, -5.74, 19.26], [-2.82, -6.44, 31.75], [-1.41, -6.06, 29.72], [-2.82, -6.44, 27.69], [-1.4, -6.06, 25.68], [-2.83, -6.43, 23.68], [-1.48, -6.07, 21.63], [-3.76, -2.67, 31.75], [-2.35, -2.29, 29.72], [-3.76, -2.67, 27.69], [-2.34, -2.29, 25.67], [-3.75, -2.68, 23.62], [-2.31, -2.25, 21.48], [-5.65, -1.16, 31.75], [-4.24, -0.78, 29.72], [-5.65, -1.16, 27.69], [-4.23, -0.79, 25.68], [-5.67, -1.18, 23.71], [-4.19, -0.82, 21.88], [-5.65, -7.19, 31.75], [-4.24, -6.82, 29.72], [-5.65, -7.19, 27.69], [-4.24, -6.82, 25.68], [-5.65, -7.19, 23.64], [-4.17, -6.89, 21.61], [-4.71, -4.93, 31.75], [-3.29, -4.55, 29.72], [-4.71, -4.93, 27.69], [-3.29, -4.55, 25.65], [-4.72, -4.93, 23.63], [-3.31, -4.51, 21.68], [-6.59, -3.42, 31.75], [-5.18, -3.05, 29.72], [-6.59, -3.42, 27.69], [-5.18, -3.05, 25.66], [-6.59, -3.43, 23.6], [-5.2, -2.96, 21.45], [-0.93, -1.91, 31.75], [-7.07, -1.54, 29.72], [-0.93, -1.91, 27.69], [-7.08, -1.54, 25.68], [-0.95, -1.93, 23.65], [-7.09, -1.52, 21.73], [-2.82, -0.41, 31.75], [-1.41, -0.03, 29.72], [-2.82, -0.41, 27.69], [-1.4, -0.02, 25.67], [-2.78, -0.39, 23.7], [-1.45, -0.01, 21.64], [0.01, -5.68, 31.75], [-6.12, -5.31, 29.72], [0.01, -5.68, 27.69], [-6.12, -5.3, 25.66], [0.01, -5.67, 23.64], [-6.05, -5.32, 21.59], [-1.88, -4.18, 31.75], [-0.46, -3.8, 29.72], [-1.88, -4.18, 27.69], [-0.46, -3.8, 25.65], [-1.87, -4.17, 23.62], [-0.45, -3.81, 21.59]], "largest_force_eV_per_A": 0.066}, "run_times": ["structure search with the learned potential PET-MAD and D3 (96 atoms): 107 s on 16 vCPUs (AMD EPYC).", "r²SCAN+rVV10 relaxation of a slab in our DFT code, 3 runs (36 to 96 atoms): 34 to 1,644 s each on 16 vCPUs (AMD EPYC).", "r²SCAN+rVV10 single point of a slab in our DFT code, 3 runs (36 to 96 atoms): 31 to 616 s each on 16 vCPUs (AMD EPYC)."]}